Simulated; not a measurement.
{"formula": "YNi2Al10", "space_group": "Cmcm", "property": "optical response and colour of a metal", "method": {"name": "r²SCAN", "program": "dft", "known_error": "In our tests on 21 metals, its reflectance near 633 nm missed the measured one by 4 percentage points in the median, but by 19 to 28 in copper, TiN and AuAl₂, and in an earlier test by 38 in VN."}, "notes": ["The spectrum is that of independent particles, without local fields or spin–orbit coupling. The free electrons' damping isn't calculated, but taken as 0.1 eV. The transitions between bands are smeared by 0.1 eV, and their lifetimes, which would smooth peaks and dips, are left out.", "A reflectance is a flat surface's at normal incidence, and the colour is that of its mirror reflection in daylight. They and ε are means over polarisations. The film is free-standing and has that mean ε, and the sunlight is AM1.5G. The sphere is far smaller than the wavelength, and a value for a range is a mean over photon energy.", "The lowest plasmon is taken as the first energy at which ε₁ rises through zero with an ε₂ under 2, or under 5 if that zero is sharp. The strongest peak of energy loss can lie far higher. Over 8 eV ε₁ often grazes zero, so the plasmon can be many eV wide, and another zero could have counted. Its energy hasn't been tested against measurement."], "values": {"unscreened_plasma_energy_of_free_electrons_eV": 3.89, "least_unscreened_plasma_energy_over_polarisations_eV": 3.03, "polarisation_of_plasmon_and_onset": "along c", "lowest_plasmon_eV": 16.18, "interband_onset_eV": null, "reflectance_percent": {"450 nm": 64, "550 nm": 66, "633 nm": 67, "650 nm": 68}, "permittivity_at_633_nm": {"ε1": -11, "ε2": 29}, "interband_ε2": {"0.5 eV": 138, "0.75 eV": 87, "1 eV": 62, "1.25 eV": 50, "1.5 eV": 41, "2 eV": 29, "3 eV": 20, "5 eV": 6.5}, "plasmonic_quality_−ε1/ε2_at_633_nm": 0.37, "colour_CIELAB": {"L*": 85, "a*": 0, "b*": 2, "C*": 2}, "sunlight_absorbed_by_an_opaque_piece_percent": 29, "daylight_through_a_10_nm_film_percent": 14, "width_of_hyperbolic_range_eV": 0.0, "absorption_of_a_small_sphere_in_water_um2_per_um3": {"400 to 700 nm": 10, "700 to 1350 nm": 2.9}, "mean_interband_ε2_from_800_to_2500_nm": 69}, "structure": {"cell": {"a": 8.87, "b": 10.039, "c": 9.064}, "sites": [["Y", "4c", 0, 0.122, 0.25], ["Ni", "8d", 0.25, 0.25, 0], ["Al", "8e", 0.2226, 0, 0], ["Al", "8f", 0, 0.1603, 0.5991], ["Al", "8f", 0, 0.3816, 0.0603], ["Al", "8g", 0.1463, 0.6214, 0.25], ["Al", "8g", 0.2349, 0.3642, 0.25]], "relaxed_in": "r²SCAN", "starting_structure": "a guess, made by putting other elements into another crystal's structure, and relaxing or resizing it with learned potentials"}, "ground_state": {"method": "r²SCAN", "program": "dft", "energy_above_hull_meV_per_atom": 63, "magnetic_order": "none"}, "notes_on_the_results": {"notes": ["The free electrons' plasma energy is 3.89 eV (4.1 along a, 3.0 along b and 4.5 along c). The plasmon is given for light polarised along c, where the crystal conducts best. With the transitions between bands, the lowest plasmon lies at 16.18 eV, where that polarisation's ε₁ rises through zero and ε₂, with the free electrons' part, is 0.18.", "For light polarised along c, the ε₂ of the transitions between bands is already over 1 at 0.3 eV, the lowest energy that is looked at, so no onset is given. A clear window, in which it stays under 1 just above the plasmon, is looked for only where the plasmon lies under 5 eV.", "At 633 nm, depending on the polarisation, it reflects 64% along a, 66% along b and 71% along c, a contrast of 6 points by the unrounded values.", "The absorption of a small sphere of it in water has no strong, clear peak between 0.5 and 5 eV, but rises to 55 μm² per μm³ by 5 eV. The sphere's plasmon needs ε₁ near −3.5 and a small ε₂."]}, "run_times": {"this_property": ["r²SCAN single point with independent-particle optics (26 atoms, 150 k-points, 75-point k-mesh for the optics, 233 bands, k·p interpolation between the k-points): 65 s on 16 vCPUs (AMD EPYC)."]}}